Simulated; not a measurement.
{"formula": "C36H30Cl4O2P2Ti", "space_group": "P-1", "property": "Bader charges", "method": {"name": "r²SCAN+rVV10, with Bader's analysis of the density", "program": "our DFT code", "known_error": "In our tests on over 100 crystals, our DFT code's and VASP's mean charges of an element differed by 0.01 e in the median, and by about 0.3 e at most, in perchlorates, where our DFT code's match a calculation with all the electrons."}, "notes": ["Sites are numbered by element in the order of the structure's list, and are given only where an element's atoms differ by 0.05 e or more.", "A Bader charge is not an oxidation state: in a salt it's usually smaller, and in an alloy it also counts how the atoms share the space.", "Our own script averages the atoms' charges, and gives any maximum of the density on a bond between two like atoms of a non-metal or metalloid to those atoms.", "The remaining notes are on the crystal's structure and ground state.", "In a crystal of molecules, the gap in r²SCAN+rVV10 was typically 35 to 45% narrower than by G₀W₀ in our tests."], "values": {"mean_charges_e": {"Ti": 2.24, "H": 0.07, "C": -0.15, "P": 3.21, "O": -1.47, "Cl": -0.64}, "charges_of_unlike_sites_e": {"C1": -0.01, "C2": -0.03, "C3": -0.04, "C4": -0.03, "C5": -0.74, "C6": -0.04, "C7": -0.03, "C8": -0.02, "C9": -0.75, "C10": -0.04, "C11": -0.75, "C12": -0.03, "C13": -0.03, "C14": -0.03, "C15": -0.04, "C16": -0.04, "C17": -0.03, "C18": -0.02}, "mean_basin_volumes_Å3": {"Ti": 7.7, "H": 6.8, "C": 12.0, "P": 5.0, "O": 15.2, "Cl": 32.1}}, "structure": {"cell": {"a": 9.285, "b": 9.402, "c": 10.253, "alpha": 101.46, "beta": 107.2, "gamma": 94}, "sites": [["Ti", "1a", 0, 0, 0], ["H", "2i", -0.0078, 0.7957, 0.4026], ["H", "2i", 0.0298, 0.4298, 0.0969], ["H", "2i", 0.0732, 0.3367, 0.8426], ["H", "2i", 0.088, 0.0774, 0.3763], ["H", "2i", 0.1632, 0.7003, 0.5935], ["H", "2i", 0.1809, -0.0128, 0.595], ["H", "2i", 0.2701, 0.472, 0.5345], ["H", "2i", 0.2568, 0.6072, 0.9154], ["H", "2i", 0.3595, 0.8604, 0.9326], ["H", "2i", 0.3945, 0.5526, 0.2472], ["H", "2i", 0.3788, 0.3986, 0.8248], ["H", "2i", 0.3692, 0.8015, 0.33], ["H", "2i", 0.4112, 0.0899, 0.1385], ["H", "2i", 0.4494, 0.0512, 0.742], ["H", "2i", 0.4615, 0.7034, 0.542], ["C", "2i", 0.0014, 0.6198, 0.2387], ["C", "2i", 0.0394, 0.6954, 0.3782], ["C", "2i", 0.0607, 0.4913, 0.205], ["C", "2i", 0.1356, 0.6426, 0.4846], ["C", "2i", 0.1593, 0.4389, 0.3116], ["C", "2i", 0.1961, 0.5141, 0.4516], ["C", "2i", 0.2055, 0.1072, 0.4434], ["C", "2i", 0.258, 0.0551, 0.564], ["C", "2i", 0.3065, 0.197, 0.4068], ["C", "2i", 0.3557, 0.627, 0.8826], ["C", "2i", 0.3905, 0.3184, 0.1991], ["C", "2i", 0.41, 0.0909, 0.6471], ["C", "2i", 0.4143, 0.7709, 0.8933], ["C", "2i", 0.4238, 0.5105, 0.832], ["C", "2i", 0.4485, 0.4624, 0.2084], ["C", "2i", 0.4596, 0.2299, 0.4883], ["C", "2i", 0.459, 0.2014, 0.1476], ["C", "2i", 0.4886, 0.8242, 0.392], ["P", "2i", 0.235, 0.2754, 0.2597], ["O", "2i", 0.1067, 0.1703, 0.1453], ["Cl", "2i", 0.1487, 0.0549, 0.8613], ["Cl", "2i", 0.1794, 0.8575, 0.1013]], "relaxed_in": "r²SCAN+rVV10", "starting_structure": "a measured one from the Crystallography Open Database"}, "ground_state": {"method": "r²SCAN+rVV10", "program": "our DFT code", "energy_above_hull_meV_per_atom": 142, "magnetic_order": "none"}, "notes_on_the_results": {"notes": ["The basins leave out 2% of the cell, where the density is under 0.001 electrons per bohr³.", "The remaining notes are on the crystal's structure and ground state.", "Its volume ends 5% smaller than in the measured structure from which it began. The calculation leaves out thermal and zero-point expansion."]}, "run_times": {"this_property": ["Our DFT code, r²SCAN+rVV10 single point with Bader charges (75 atoms, 48 k-points): 62 s on 16 vCPUs (Intel Xeon)."]}}